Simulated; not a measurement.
{"formula": "AuSn6Se3S2", "space_group": "C2/m", "property": "optical response and colour of a metal", "method": {"name": "r²SCAN+rVV10", "program": "dft", "known_error": "In our tests on 21 metals, its reflectance near 633 nm missed the measured one by 4 percentage points in the median, but by 19 to 28 in copper, TiN and AuAl₂, and in an earlier test by 38 in VN."}, "notes": ["The spectrum is that of independent particles, without local fields or spin–orbit coupling. The free electrons' damping isn't calculated, but taken as 0.1 eV. The transitions between bands are smeared by 0.1 eV, and their lifetimes, which would smooth peaks and dips, are left out.", "A reflectance is a flat surface's at normal incidence, and the colour is that of its mirror reflection in daylight. They and ε are means over polarisations. The film is free-standing and has that mean ε, and the sunlight is AM1.5G. The sphere is far smaller than the wavelength, and a value for a range is a mean over photon energy.", "The lowest plasmon is taken as the first energy at which ε₁ rises through zero with an ε₂ under 2, or under 5 if that zero is sharp. The strongest peak of energy loss can lie far higher. Over 8 eV ε₁ often grazes zero, so the plasmon can be many eV wide, and another zero could have counted. Its energy hasn't been tested against measurement."], "structure": {"cell": {"a": 7.126, "b": 12.352, "c": 7.112, "beta": 108.93}, "sites": [["Au", "2a", 0, 0, 0], ["Sn", "4i", 0.244, 0, 0.7605], ["Sn", "8j", 0.2394, 0.1628, 0.2321], ["Se", "2d", 0, 0.5, 0.5], ["Se", "4h", 0, 0.1747, 0.5], ["S", "4g", 0, 0.3358, 0]], "relaxed_in": "r²SCAN+rVV10", "starting_structure": "a calculated one from the Alexandria database"}, "values": {"unscreened_plasma_energy_of_free_electrons_eV": 4.0, "least_unscreened_plasma_energy_over_polarisations_eV": 3.69, "polarisation_of_plasmon_and_onset": "in the direction in which the crystal conducts best", "lowest_plasmon_eV": 16.17, "interband_onset_eV": null, "reflectance_percent": {"450 nm": 58, "550 nm": 57, "633 nm": 56, "650 nm": 56}, "permittivity_at_633_nm": {"ε1": -0.15, "ε2": 23}, "interband_ε2": {"0.5 eV": 54, "0.75 eV": 47, "1 eV": 42, "1.25 eV": 32, "1.5 eV": 27, "2 eV": 23, "3 eV": 17, "5 eV": 5.3}, "plasmonic_quality_−ε1/ε2_at_633_nm": 0.01, "colour_CIELAB": {"L*": 80, "a*": 1, "b*": -1, "C*": 1}, "sunlight_absorbed_by_an_opaque_piece_percent": 39, "daylight_through_a_10_nm_film_percent": 20, "width_of_hyperbolic_range_eV": 0.0, "absorption_of_a_small_sphere_in_water_um2_per_um3": {"400 to 700 nm": 13, "700 to 1350 nm": 4.9}, "mean_interband_ε2_from_800_to_2500_nm": 40}, "ground_state": {"method": "r²SCAN+rVV10", "program": "dft", "energy_above_hull_meV_per_atom": 79, "magnetic_order": "none"}, "notes_on_the_results": {"notes": ["The free electrons' plasma energy is 4.00 eV (4.4 at 39° from a, 3.9 at 20° from c and 3.7 along b). The plasmon is given for light polarised in the direction in which the crystal conducts best. That polarisation's ε₁ first rises through zero at 0.92 eV, but with an ε₂ of 39 that is too damped to count as a plasmon. The lowest zero that is sharp, or has little loss, is the plasmon at 16.17 eV.", "For light polarised in the direction in which the crystal conducts best, the ε₂ of the transitions between bands is already over 1 at 0.3 eV, the lowest energy that is looked at, so no onset is given. A clear window, in which it stays under 1 just above the plasmon, is looked for only where the plasmon lies under 5 eV.", "At 633 nm, by axis, ε is −3.3 + 25i at 48° from a, −1.7 + 24i along b and 4.5 + 20i at 29° from c. Depending on the polarisation, the reflectance runs from 51 to 59%, a contrast of 9 points by the unrounded values.", "The absorption of a small sphere of it in water has no strong, clear peak between 0.5 and 5 eV, but rises to 99 μm² per μm³ by 5 eV. The sphere's plasmon needs ε₁ near −3.5 and a small ε₂.", "From 0.65 eV to 1.51 eV, ε₁ is negative for one polarisation and positive for another, and that is the widest of several such stretches. But to count as hyperbolic it has to be larger in size than ε₂ in both, and no such range is 0.05 eV wide. Within that stretch it comes nearest at 0.84 eV, where ε is −18 + 65i at 17° from c and 8.7 + 45i along b."]}, "run_times": {"this_property": ["r²SCAN+rVV10 single point with independent-particle optics (12 atoms, 6×6×6 k-mesh, 166 bands, k·p interpolation between the k-points): 58 s on 16 vCPUs (AMD EPYC)."]}}